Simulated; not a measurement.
{"formula": "AgTaF6", "space_group": "P4_2/mcm", "property": "quasiparticle band gap", "method": {"name": "G₀W₀ from r²SCAN with the DFT code's correction for the incomplete basis, without phonons or spin–orbit coupling, but for the values that name the coupling", "program": "The DFT code, with the basis correction from", "known_error": "In our tests on 29 compounds of Ag, G₀W₀ from r²SCAN with the basis correction and the self-energy's diagonal alone missed 16 measured band gaps by 0.2 eV on average (by 7% in the median) and by 0.4 at worst, and was too wide in 4 and too narrow in 12. It lay from 0.27 eV below to 0.70 eV above the 13 measured optical gaps, which excitons can lower, and differed from them by 9% in the median. Spin–orbit coupling was included in those tests. We have no test on halides of early transition metals."}, "notes": ["For the gap with spin–orbit coupling, each band edge is moved as the coupling moves it in r²SCAN.", "Excitons absorb light below this gap: in our calculations on halides by 0.1 eV in a network with a narrow gap, as in PbI₂, and by 0.5 to 2.3 eV where the gap is wide or the complexes are separate, as in NaCl, LiF and Cs₂TiBr₆."], "caution": "Some of these results are doubtful; see the notes after them.", "values": {"band_gap_eV": 7.77, "gap_type": "indirect, but nearly direct", "valence_top_at": "M", "conduction_bottom_at": "Γ", "least_direct_gap_eV": 7.81, "least_direct_gap_at": "Γ", "numerical_error_eV": 0.31, "quasiparticle_weight_at_valence_top": 0.8, "quasiparticle_weight_at_conduction_bottom": 0.85, "gap_between_the_same_states_in_r²SCAN_eV": 3.96, "gap_between_the_same_states_with_bare_exchange_eV": 15.5, "band_gap_with_spin_orbit_eV": 7.64, "least_direct_gap_with_spin_orbit_eV": 7.67}, "structure": {"cell": {"a": 5.009, "c": 9.374}, "sites": [["Ag", "2b", 0, 0, 0.25], ["Ta", "2c", 0.5, 0.5, 0], ["F", "4i", 0.2303, 0.2303, 0], ["F", "8o", 0.308, 0.308, 0.3574]], "relaxed_in": "r²SCAN", "starting_structure": "a measured one from the Crystallography Open Database"}, "ground_state": {"method": "r²SCAN", "program": "dft", "energy_above_hull_meV_per_atom": 0, "band_gap_eV": 3.96, "band_gap_with_spin_orbit_eV": 3.83, "magnetic_order": "none"}, "notes_on_the_results": {"notes": ["Other k-points, in another valley or along a flat band, lie so near an edge in energy that whether the gap is direct is too close to tell. Taken at face value, the valence band is 0.04 eV lower at Γ than at M.", "On 32 k-points, with the screening and the empty bands cut off at 100 eV, G₀W₀'s gap is an unconverged 7.02 eV between the final edge states. Extrapolating the mesh, from 8 and 32 points, changes that by −0.01 eV. The DFT code's own correction for the incomplete basis, taken from two further runs on that finer mesh, one without it and one with it and with the program's own choice of bands and screening cutoff, changes it by +0.77 eV. The numerical error is about ±0.31 eV, mostly from the basis. The basis's share of that error isn't measured for this crystal, but is taken as 40% of the correction, and at least 0.25 eV.", "Leaving out phonons usually makes so wide a gap wider than the real one, but G₀W₀ itself can fall short here, and the two errors then partly cancel: against measured gaps with the phonons' narrowing removed, G₀W₀ from r²SCAN (with an extrapolated basis) was 0.3 eV too narrow in MgO and 0.9 in LiF.", "The compact d levels of Ag converge very slowly with the basis in GW, so where they form a band edge, the gap rests on the DFT code's correction for that basis, and may be off by a few tenths of an eV.", "As is usual, this G₀W₀ takes only the self-energy's diagonal, and linearises the quasiparticle equation. The weights Z are from the runs without the basis correction.", "The DFT code gives the quasiparticle levels and their correction for the basis, and our own scripts extrapolate them in k-points and interpolate them onto a denser mesh of k-points."]}, "run_times": {"this_property": ["G₀W₀@r²SCAN quasiparticle energies with their ground state (16 atoms, 8 k-points, 608 bands, 100 eV screening cutoff): 17 s on 4 vCPUs (AMD EPYC).", "G₀W₀@r²SCAN quasiparticle energies with their ground state (16 atoms, 32 k-points, 608 bands, 100 eV screening cutoff): 24 s on 16 vCPUs (AMD EPYC).", "r²SCAN single point with band energies (16 atoms, 75 k-points, bands at 3 k-points): 8 s on 4 vCPUs (AMD EPYC).", "G₀W₀@r²SCAN quasiparticle energies without the basis correction, with their ground state (16 atoms, 32 k-points, 608 bands, 100 eV screening cutoff): 2.2 min on 4 vCPUs (Intel Xeon).", "G₀W₀@r²SCAN quasiparticle energies with the basis correction, with their ground state (16 atoms, 32 k-points, 407 bands, 100 eV screening cutoff): 1.9 min on 4 vCPUs (Intel Xeon).", "r²SCAN+SOC single point with band energies (16 atoms, 75 k-points, with a search for the band edges over many further k-points): 13 s on 16 vCPUs (AMD EPYC).", "Together these used 28 vCPU-minutes."]}}